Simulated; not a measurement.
{"material": "amorphous SiO₂/largely crystalline HfO₂ with an oxide layer of 75% Sr and 25% La", "family": "dipole layers between amorphous silica and largely crystalline hafnia", "design": {"dopant": "La", "codopant": "Sr", "share": 75}, "added_cations_1e14_per_cm2": {"La": 1.81, "Sr": 5.44}, "method": "Learned potentials made this structure. NEP89 quenched the two films, and PET-MAD relaxed them, and then, with every mass set to 25 u, melted the middle of the stack at 5000 K, held it at 3200 K for 4.5 ps, cooled it to 1400 K in 9 ps and then to 100 K, and relaxed it. r²SCAN at 500 eV (PAW, Γ point, dipole correction) then relaxed it for up to 12 steps, towards 0.12 eV/Å. Atoms tagged 0 stayed where the potentials put them, and those tagged 2 moved as one body. The undoped stacks' and crystalline oxides' values were calculated beforehand in the DFT code, with the same PAW files. A threshold shift is the vacuum step of a blank, which is the same stack with a layer of HfO₂, less this stack's.", "check_against_measurements": "This method missed its check: for six elements, differences between mean shifts were 0.32 V off, where 0.25 was allowed and predicting no change gives 0.44. That supports a large change's direction, and not its size. The other quantities are unchecked. Measured with Sr alone, in other stacks: the most negative of five caps of unknown dose (Kirsch et al., Applied Physics Letters, 2008), whose shifts were 0.25 to 0.6 V in size (Sivasubramani et al., VLSI Symposium 2007).", "limits": "There is no silicon channel, gate metal or fixed charge, and the layer was put at the interface by hand. The potentials have no explicit long-range electrostatics. PET-MAD's energies favour large dipoles more than r²SCAN's do, so it probably exaggerates differences between layers. The slab's free faces can set its gap. The melt's height is fixed by an assumed volume for each oxide, which the added thickness mostly repeats.", "note": "This is one small glass. Its step scatters from glass to glass by 0.6 to 1.2 V, depending on the layer, so only the mean of many is a prediction. A state's shares are as the DFT code divides it among the atoms, and another division would give other shares.", "zero_of_the_shifts": "The blank only adds HfO₂ to HfO₂, which should shift nothing, yet its vacuum step lies 0.26 ± 0.05 V from that of the stack with no layer, for an unknown cause. So the zero of these shifts is unsure by about that much, and those from the blank were mostly more negative than the measured ones.", "threshold_shift_of_all_cells_V": {"mean": -1.017, "standard_error": 0.077, "cells": 128, "mean_from_the_stack_with_no_layer": -0.752}, "r2SCAN": {"vacuum_step_hafnia_less_silica_eV": -1.355, "slab_gap_eV": 3.07, "highest_filled_state_shares": {"O": 0.94, "Si": 0.03, "Hf": 0.0, "Sr": 0.01, "La": 0.01}, "lowest_empty_state_shares": {"O": 0.42, "Si": 0.0, "Hf": 0.48, "Sr": 0.1, "La": 0.0}, "threshold_shift_V": -0.06, "largest_force_left_eV_per_angstrom": 0.098, "dopants": {"La": {"effective_coordination_number": 4.3, "oxygen_bond_angstrom": 2.386, "share_of_its_oxygens_on_Si": 0.33, "share_of_its_oxygens_on_Hf": 0.78}, "Sr": {"effective_coordination_number": 5.42, "oxygen_bond_angstrom": 2.562, "share_of_its_oxygens_on_Si": 0.21, "share_of_its_oxygens_on_Hf": 0.86}}, "Si_O_Si_bridges": 43, "oxygens_on_one_Si": 10, "O_O_bonds": 0}, "structure_from_the_learned_potentials": {"cell_angstrom": [10.5, 10.5, 29.0], "elements": "O O O O O Si Si O Si Si Si O Si Si O O O Si O Si Si O O Si Si Si O O O O O Si O O O O O O O O Si O O O Si O O O O O O O O Si O O O Si Si O Si Si Si O Si O Si O O O O O Hf O O O Hf O Hf O O O O O O O Hf O O O Hf Hf O O O O Hf O O O O O O Hf Hf O Hf O Hf O O Hf O O Hf Hf O O Hf O Hf O Hf O Hf O Hf O O Hf O Hf O O Hf O O O O O O O Hf Hf Sr Sr O O La La Sr Sr O O Sr O O O Sr O O", "tags": "10101100000011110010110100110001001100111010000101011100101101001011011021122222121211221221222121211111111222211122211221121112221212122121121111111111111111111", "positions_angstrom": [[0.138, 8.206, 11.387], [6.463, 9.793, 5.18], [8.212, 5.053, 12.377], [7.145, 3.904, 5.56], [5.59, 5.25, 12.287], [9.304, 0.698, 8.902], [5.062, 9.721, 6.018], [4.737, 3.018, 6.104], [2.286, 0.317, 6.097], [1.471, 7.931, 7.366], [6.609, 5.971, 8.453], [3.157, 4.156, 7.834], [2.024, 5.457, 11.77], [9.614, 4.33, 11.904], [1.206, 8.115, 8.95], [2.998, 4.343, 12.454], [5.326, 6.929, 8.078], [5.747, 4.28, 6.295], [0.468, 5.25, 12.248], [3.699, 2.698, 7.293], [0.624, 9.107, 10.13], [4.908, 3.058, 11.11], [3.79, 0.089, 5.461], [4.59, 3.992, 12.413], [8.681, 3.822, 6.128], [6.807, 9.943, 8.447], [9.699, 9.83, 9.611], [3.021, 1.309, 14.216], [4.597, 8.189, 5.908], [6.177, 4.528, 7.846], [0.676, 4.201, 8.472], [4.085, 2.086, 10.066], [8.748, 3.639, 7.748], [8.982, 10.395, 5.24], [2.265, 5.359, 10.174], [6.858, 5.832, 10.043], [1.889, 9.407, 6.809], [8.011, 6.479, 7.732], [9.806, 2.061, 9.64], [7.658, 0.766, 8.898], [2.156, 4.13, 9.121], [4.516, 2.015, 8.512], [4.836, 3.26, 13.847], [9.978, 0.842, 7.456], [9.97, 1.032, 5.841], [5.452, 10.163, 7.557], [8.366, 7.775, 5.417], [2.56, 2.761, 10.002], [2.732, 6.909, 7.114], [1.611, 10.284, 10.496], [0.962, 0.732, 5.233], [2.205, 9.179, 13.416], [4.369, 0.63, 10.691], [3.282, 8.213, 12.747], [9.45, 2.54, 5.481], [2.49, 1.681, 6.971], [7.132, 7.379, 12.185], [7.912, 9.303, 5.758], [5.233, 9.798, 11.034], [6.214, 9.312, 9.824], [9.066, 6.73, 6.472], [6.974, 5.887, 11.662], [4.341, 6.862, 6.768], [4.889, 5.607, 5.864], [3.83, 2.472, 14.932], [9.337, 5.275, 5.79], [9.769, 3.564, 8.996], [6.175, 10.066, 12.355], [0.046, 7.358, 6.802], [4.158, 8.647, 11.434], [9.401, 4.431, 10.297], [7.828, 9.237, 7.392], [9.628, 9.458, 22.28], [6.078, 9.662, 15.235], [9.871, 2.758, 20.163], [0.241, 0.708, 22.001], [6.96, 7.707, 23.372], [5.809, 2.458, 23.811], [4.369, 2.456, 22.291], [3.0, 9.449, 23.753], [0.082, 1.407, 16.628], [0.556, 5.958, 23.817], [8.489, 9.84, 17.062], [5.809, 5.961, 23.811], [4.581, 1.749, 19.652], [7.241, 1.586, 18.446], [6.961, 4.208, 23.377], [2.999, 5.952, 23.765], [6.532, 5.953, 19.409], [0.242, 4.206, 22.004], [9.626, 2.458, 22.283], [2.673, 7.613, 19.751], [2.963, 0.706, 21.806], [5.489, 4.206, 21.995], [3.0, 2.448, 23.77], [4.263, 9.546, 20.159], [9.627, 5.958, 22.28], [9.919, 5.845, 15.481], [0.557, 2.455, 23.82], [0.416, 8.896, 15.725], [1.35, 6.208, 19.737], [2.845, 3.338, 15.929], [3.008, 0.742, 17.695], [3.67, 2.74, 17.906], [6.296, 8.456, 13.661], [5.436, 3.836, 17.778], [9.677, 10.467, 15.64], [5.49, 7.704, 21.985], [4.372, 5.954, 22.29], [2.966, 7.694, 21.805], [8.248, 2.462, 23.749], [7.914, 7.227, 19.708], [9.302, 5.93, 20.205], [4.172, 6.255, 20.186], [1.709, 7.703, 23.39], [1.707, 4.203, 23.396], [8.217, 4.208, 21.792], [1.483, 9.377, 19.512], [8.067, 6.052, 16.208], [8.216, 0.712, 21.792], [6.957, 0.708, 23.374], [6.082, 6.807, 16.916], [2.733, 0.454, 19.618], [8.248, 9.458, 23.741], [1.035, 4.144, 19.66], [7.915, 4.084, 16.628], [5.98, 0.157, 19.42], [2.964, 4.196, 21.812], [0.558, 9.456, 23.818], [4.374, 9.454, 22.283], [5.466, 9.88, 17.747], [1.709, 0.704, 23.392], [1.933, 2.312, 19.434], [0.245, 7.708, 21.996], [4.749, 5.783, 18.319], [5.809, 9.458, 23.804], [8.249, 5.962, 23.744], [3.006, 4.478, 18.541], [8.219, 7.706, 21.789], [7.427, 9.232, 19.575], [7.706, 7.64, 14.955], [5.487, 0.708, 21.989], [6.841, 2.378, 16.649], [6.836, 8.778, 16.827], [0.605, 6.995, 17.375], [9.736, 0.713, 18.901], [8.047, 1.594, 15.3], [8.61, 7.171, 17.745], [10.46, 7.932, 13.528], [0.22, 3.522, 15.888], [7.912, 1.36, 12.921], [1.337, 0.89, 12.451], [9.81, 2.917, 12.62], [4.938, 1.915, 16.044], [3.473, 9.831, 15.771], [4.424, 7.879, 13.876], [0.205, 4.369, 17.897], [9.6, 10.258, 13.626], [7.79, 3.888, 19.482], [2.445, 6.857, 12.412], [3.324, 7.272, 17.88]]}, "structure_after_r2SCAN": {"cell_angstrom": [10.5, 10.5, 29.0], "elements": "O O O O O Si Si O Si Si Si O Si Si O O O Si O Si Si O O Si Si Si O O O O O Si O O O O O O O O Si O O O Si O O O O O O O O Si O O O Si Si O Si Si Si O Si O Si O O O O O Hf O O O Hf O Hf O O O O O O O Hf O O O Hf Hf O O O O Hf O O O O O O Hf Hf O Hf O Hf O O Hf O O Hf Hf O O Hf O Hf O Hf O Hf O Hf O O Hf O Hf O O Hf O O O O O O O Hf Hf Sr Sr O O La La Sr Sr O O Sr O O O Sr O O", "tags": "10101100000011110010110100110001001100111010000101011100101101001011011021122222121211221221222121211111111222211122211221121112221212122121121111111111111111111", "positions_angstrom": [[0.076, 8.182, 11.346], [6.463, 9.793, 5.18], [8.23, 5.223, 12.344], [7.145, 3.904, 5.56], [5.581, 5.394, 12.223], [9.294, 0.716, 8.899], [5.062, 9.721, 6.018], [4.737, 3.018, 6.104], [2.286, 0.317, 6.097], [1.471, 7.931, 7.366], [6.609, 5.971, 8.453], [3.157, 4.156, 7.834], [2.041, 5.589, 11.724], [9.634, 4.495, 11.884], [1.203, 8.133, 8.945], [3.004, 4.454, 12.41], [5.326, 6.929, 8.078], [5.747, 4.28, 6.295], [0.498, 5.389, 12.203], [3.699, 2.698, 7.293], [0.593, 9.108, 10.129], [4.906, 3.203, 10.997], [3.79, 0.089, 5.461], [4.602, 4.126, 12.311], [8.681, 3.822, 6.128], [6.807, 9.943, 8.447], [9.682, 9.843, 9.594], [3.091, 1.513, 14.254], [4.597, 8.189, 5.908], [6.177, 4.528, 7.846], [0.676, 4.201, 8.472], [4.08, 2.156, 10.049], [8.748, 3.639, 7.748], [8.982, 10.395, 5.24], [2.275, 5.422, 10.127], [6.885, 5.861, 10.024], [1.889, 9.407, 6.809], [8.011, 6.479, 7.732], [9.788, 2.082, 9.648], [7.65, 0.783, 8.874], [2.153, 4.164, 9.114], [4.516, 2.015, 8.512], [4.935, 3.353, 13.686], [9.978, 0.842, 7.456], [9.97, 1.032, 5.841], [5.452, 10.163, 7.557], [8.366, 7.775, 5.417], [2.54, 2.793, 10.002], [2.732, 6.909, 7.114], [1.577, 10.277, 10.527], [0.962, 0.732, 5.233], [2.245, 9.343, 13.338], [4.341, 0.718, 10.713], [3.317, 8.323, 12.752], [9.45, 2.54, 5.481], [2.49, 1.681, 6.971], [7.07, 7.532, 12.095], [7.912, 9.303, 5.758], [5.255, 9.907, 11.004], [6.194, 9.339, 9.808], [9.066, 6.73, 6.472], [6.971, 6.025, 11.628], [4.341, 6.862, 6.768], [4.889, 5.607, 5.864], [3.946, 2.706, 14.861], [9.337, 5.275, 5.79], [9.763, 3.586, 9.001], [6.246, 10.243, 12.257], [0.046, 7.358, 6.802], [4.242, 8.741, 11.471], [9.398, 4.486, 10.277], [7.828, 9.237, 7.392], [9.93, 10.08, 22.06], [6.123, 10.002, 15.021], [10.158, 3.356, 19.951], [0.543, 1.33, 21.781], [7.261, 8.33, 23.151], [6.11, 3.08, 23.591], [4.671, 3.078, 22.071], [3.302, 10.072, 23.533], [0.19, 2.008, 16.487], [0.858, 6.581, 23.596], [8.647, 10.357, 16.847], [6.111, 6.584, 23.591], [4.844, 2.326, 19.439], [7.487, 2.168, 18.271], [7.262, 4.831, 23.156], [3.301, 6.575, 23.544], [6.791, 6.576, 19.153], [0.543, 4.829, 21.784], [9.927, 3.081, 22.063], [2.946, 8.215, 19.548], [3.265, 1.329, 21.586], [5.79, 4.828, 21.775], [3.302, 3.071, 23.55], [4.512, 10.137, 19.954], [9.929, 6.581, 22.059], [10.118, 6.418, 15.309], [0.858, 3.078, 23.6], [0.66, 9.473, 15.718], [1.641, 6.788, 19.578], [3.001, 3.728, 15.742], [3.213, 1.266, 17.529], [3.901, 3.29, 17.737], [6.278, 8.658, 13.555], [5.666, 4.407, 17.569], [9.892, 11.0, 15.508], [5.792, 8.327, 21.765], [4.673, 6.576, 22.07], [3.268, 8.316, 21.585], [8.549, 3.084, 23.528], [8.152, 7.861, 19.51], [9.567, 6.586, 19.955], [4.445, 6.858, 19.956], [2.01, 8.326, 23.17], [2.009, 4.825, 23.176], [8.518, 4.83, 21.572], [1.701, 9.949, 19.348], [8.238, 6.56, 16.009], [8.518, 1.334, 21.571], [7.259, 1.331, 23.154], [6.261, 7.298, 16.624], [2.958, 1.023, 19.433], [8.549, 10.081, 23.521], [1.322, 4.738, 19.452], [8.155, 4.594, 16.38], [6.246, 0.744, 19.24], [3.266, 4.818, 21.592], [0.859, 10.078, 23.598], [4.675, 10.077, 22.062], [5.736, 10.39, 17.607], [2.01, 1.326, 23.172], [2.243, 2.924, 19.247], [0.546, 8.331, 21.776], [4.975, 6.348, 18.085], [6.11, 10.08, 23.584], [8.55, 6.584, 23.523], [3.236, 5.083, 18.268], [8.52, 8.328, 21.569], [7.773, 9.903, 19.465], [7.915, 8.082, 14.686], [5.788, 1.33, 21.769], [7.025, 2.915, 16.473], [7.005, 9.289, 16.605], [0.737, 7.532, 17.311], [9.866, 1.267, 18.756], [8.138, 2.002, 15.156], [8.736, 7.764, 17.512], [10.483, 8.287, 13.53], [0.458, 4.084, 15.678], [7.927, 1.58, 12.846], [1.451, 1.108, 12.369], [9.854, 3.112, 12.639], [5.111, 2.366, 15.992], [3.422, 10.041, 15.769], [4.428, 8.017, 13.917], [0.436, 4.982, 17.719], [9.774, 10.636, 13.525], [8.125, 4.527, 19.231], [2.505, 6.976, 12.353], [3.554, 7.896, 17.655]]}, "run_times": ["melt and quench of 2 cells with the learned potential PET-MAD, 64 runs (161 atoms): 2,054 to 5,359 s each on 4 vCPUs (AMD EPYC, Intel Xeon).", "r²SCAN relaxation, 128 runs (161 atoms): 134 to 1,491 s each on 16 vCPUs (AMD EPYC, Intel Xeon).", "HSE06 single point, 4 runs (161 atoms): 350 to 534 s each on 16 vCPUs (AMD EPYC)."]}